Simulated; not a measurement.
{"formula": "BaTi4(PO4)6", "space_group": "R-3", "property": "band gap", "method": {"name": "HSE06, without phonons or spin–orbit coupling, but for the values that name the coupling", "program": "dft", "known_error": "In our tests on 35 oxides of early transition metals to which it gave over 4 eV, HSE06's gap was always wider than the measured one, mostly an edge of absorption, by 1.0 eV on average."}, "notes": ["HSE06's band edges were sought on its k-mesh, at points where the ground state's bands lie at or near their edges, and where its own levels pointed to a narrower gap. So a place that symmetry doesn't fix is usually taken from those bands, and is only rough.", "Coordinates of k are in the reciprocal axes of the conventional cell."], "values": {"band_gap_eV": 4.65, "gap_type": "indirect, but nearly direct", "valence_top_at": "zone-boundary point k = (0, 0.5, 1)", "conduction_bottom_at": "near k = (0, 0, 1.2)", "least_direct_gap_eV": 4.68, "least_direct_gap_at": "near k = (0.32, −0.29, 0.82)", "band_gap_with_spin_orbit_eV": 4.65}, "structure": {"cell": {"a": 8.296, "c": 23.272}, "sites": [["Ba", "3a", 0, 0, 0], ["Ti", "6c", 0, 0, 0.151], ["Ti", "6c", 0, 0, 0.3521], ["P", "18f", 0.0002, 0.2829, 0.7488], ["O", "18f", 0.0092, 0.1894, 0.0954], ["O", "18f", 0.0324, 0.8304, 0.1961], ["O", "18f", 0.0669, 0.2157, 0.3971], ["O", "18f", 0.0797, 0.2203, 0.6997]], "relaxed_in": "r²SCAN", "starting_structure": "a calculated one from the Materials Cloud three-dimensional crystals database, as copied in the data set Massive Atomic Diversity"}, "ground_state": {"method": "r²SCAN", "program": "dft", "energy_above_hull_meV_per_atom": 0, "band_gap_eV": 3.35, "magnetic_order": "none"}, "notes_on_the_results": {"notes": ["Spin–orbit coupling doesn't change the gap in r²SCAN on this structure, and so is taken not to change HSE06's."]}, "run_times": {"this_property": ["HSE06 single point with band energies (35 atoms, 16 k-points, bands at 3 k-points): 2.5 min on 16 vCPUs (AMD EPYC).", "r²SCAN+SOC single point with band energies (35 atoms, 25 k-points, with a search for the band edges over many further k-points): 16 min on 16 vCPUs (AMD EPYC).", "Together these used 5.0 vCPU-hours.", "Of these, the runs added for a study of the band edges with spin–orbit coupling (methods run: r²SCAN+SOC) used 4.3 vCPU-hours.", "A calculation may also rest on runs that weren't added for it."]}}